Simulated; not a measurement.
{"formula": "CaGdCuSe2S", "space_group": "Cmcm", "property": "Bader charges", "method": {"name": "r²SCAN, with Bader's analysis of the density", "program": "our DFT code", "known_error": "In our tests on over 100 crystals, our DFT code's and VASP's mean charges of an element differed by 0.01 e in the median, and by about 0.3 e at most, in perchlorates, where our DFT code's match a calculation with all the electrons."}, "notes": ["A Bader charge is not an oxidation state: in a salt it's usually smaller, and in an alloy it also counts how the atoms share the space.", "Our own script averages the atoms' charges, and gives any maximum of the density on a bond between two like atoms of a non-metal or metalloid to those atoms.", "The remaining notes are on the crystal's structure and ground state.", "The gap in r²SCAN is typically 20 to 30% too narrow, by our tests.", "r²SCAN can choose the wrong magnetic order, or give one to a crystal that really has none."], "caution": "The crystal's structure or ground state is in some doubt; see the notes after the results.", "values": {"mean_charges_e": {"Ca": 1.54, "Gd": 1.84, "Cu": 0.33, "Se": -1.21, "S": -1.28}, "mean_basin_volumes_Å3": {"Ca": 14.3, "Gd": 16.5, "Cu": 13.9, "Se": 31.7, "S": 26.4}}, "structure": {"cell": {"a": 3.972, "b": 12.999, "c": 10.421}, "sites": [["Ca", "4c", 0, 0.2578, 0.25], ["Gd", "4a", 0, 0, 0], ["Cu", "4c", 0, 0.5211, 0.25], ["Se", "8f", 0, 0.3537, 0.5746], ["S", "4c", 0, 0.9199, 0.25]], "relaxed_in": "r²SCAN", "starting_structure": "a calculated one from the Open Quantum Materials Database"}, "ground_state": {"method": "r²SCAN", "program": "our DFT code", "energy_above_hull_meV_per_atom": 8, "magnetic_order": "antiferromagnetic", "kind_of_order_is_decided_in_this_method": false}, "notes_on_the_results": {"notes": ["The remaining notes are on the crystal's structure and ground state.", "The magnetic order is undecided, since the lowest states are too close to rank with confidence.", "The gap depends on the order: in r²SCAN and on the same k-points, another state, with a net moment of 7.0 μB per formula unit, has a gap that is 0.23 eV narrower."]}, "run_times": {"this_property": ["Our DFT code, r²SCAN single point with Bader charges (12 atoms, 180 k-points, spin-polarised): 47 s on 16 vCPUs (Intel Xeon)."]}}